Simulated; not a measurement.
{"formula": "AlPS4", "space_group": "P-42c", "property": "point defect", "of": {"defect": "Ti on Al's site"}, "method": {"name": "r²SCAN+rVV10 supercell at one k-point, searched from several starting structures in PBEsol, corrected for its size, and set against HSE06's band edges", "program": "VASP 6.6.1, with our DFT code for the band edges and the permittivity, and pydefect 0.10.1 for the correction", "known_error": "Twenty donors' levels were 0.15 eV from measured ones on average, but the seven deeper than 0.1 eV were 0.4 off and the worst 1.4; formation energies were 0.5 eV off for Schottky and Frenkel pairs, nearly all in halides, and a like calculation of neutral oxygen vacancies was 0.8 eV off."}, "notes": ["Charges from +1 to −3 were calculated, in a supercell of 48 atoms whose images lie 11.4 Å apart. There, at one mean-value k-point, away from Γ, VASP relaxed 17 defect structures with PBEsol, and then, with r²SCAN+rVV10, the best at each charge that the defect held. A relaxation stops, often at its first step in the second functional, once it is predicted to gain under 4 meV more in the first or 8 meV in the second, and that gain is counted. One that runs out of steps may have up to 50 meV left. The size correction (after Kumagai and Oba) uses a static permittivity of 4.8 to 5.8 by axis.", "Only the nearest neighbours are listed, so longer bonds may be left out.", "The remaining notes are on the crystal's structure and ground state.", "The gap in r²SCAN+rVV10 is typically 20 to 30% too narrow, by our tests."], "caution": "Some of these results are doubtful; see the notes after them.", "structure": {"cell": {"a": 5.678, "c": 8.967}, "sites": [["Al", "2a", 0, 0, 0.25], ["P", "2b", 0.5, 0, 0.25], ["S", "8n", 0.2042, 0.2764, 0.6235]], "relaxed_in": "r²SCAN+rVV10", "starting_structure": "a calculated one from the Materials Project"}, "values": {"stable_charges": null, "transition_levels": null, "formation_energy_with_fermi_level_at_valence_band_top_eV": null, "formation_energy_with_fermi_level_in_mid_gap_eV": null}, "ground_state": {"method": "r²SCAN+rVV10", "program": "our DFT code", "energy_above_hull_meV_per_atom": 0, "magnetic_order": "none"}, "notes_on_the_results": {"notes": ["The band edges are HSE06's, by our DFT code, 3.7 eV apart. Aligned by the mean electrostatic potential, HSE06's valence-band top lies 0.45 eV below r²SCAN+rVV10's, and its conduction-band bottom 0.34 eV above r²SCAN+rVV10's, whose gap is 2.94 eV with the supercell's settings. Unless it is said below, a deep level stays put while those edges move, so its depth changes by that edge's shift.", "The defect's levels aren't settled, since at a charge of −3 the whole cell rearranged. Started from the same rearrangement, the perfect supercell gains nothing that matters in PBEsol, so the rearrangement is the defect's own, and reaches too far for this cell.", "The study goes on without counting those runs of the defect, so none of the numbers below is settled. As the Fermi level rises through the gap, the defect's charge goes from +1 to 0, then −1, then −2. (+1/0) lies 1.60 eV above the valence-band top and 2.12 eV below the conduction-band bottom. (0/−1) lies 2.58 eV above the valence-band top and 1.14 eV below the conduction-band bottom. (−1/−2) lies 3.30 eV above the valence-band top and 0.43 eV below the conduction-band bottom. A missing state could only deepen the donor level.", "At a charge of +1, it has 4 S at 2.34 Å, where Al had 4 S at 2.26 Å, and lies 0.9 Å off the site. At a charge of 0, with one unpaired electron and 89% of the atoms' spin on one Ti, it has 6 S at 2.40 to 2.93 Å, where Al had 4 S at 2.26 Å, and lies 1.0 Å off the site. At a charge of −1, it has 5 S at 2.26 to 2.54 Å, where Al had 4 S at 2.26 Å, and lies 1.0 Å off the site, and 2 S atoms have moved 0.7 to 0.9 Å off their sites. At a charge of −2, with one unpaired electron and 85% of the atoms' spin on one Ti, it has 6 S at 2.32 to 2.76 Å, where Al had 4 S at 2.26 Å, and lies 1.0 Å off the site, and 2 S atoms have moved 0.9 to 1.0 Å off their sites.", "Formation energy, not settled: 1.36 eV with the Fermi level in mid-gap (−0.24 eV at the valence-band top and −0.21 eV at the conduction-band bottom), under the conditions of growth that favour the defect most, with chemical potentials, counted from the elements at 0 K, of −3.93 eV for Ti and −2.69 eV for Al, in equilibrium with solid TiS₂ from the Materials Project and solid TiP₂S₆ from the Materials Project. Where the energy is below zero, the defect would form until it had moved the Fermi level.", "At a charge of +1 the defect can capture an electron from the conduction-band bottom, which frees 2.12 eV. Its luminescence isn't settled, since its levels aren't, so these numbers are only for information. The atoms then move, by 2.4 amu^½ Å in mass-weighted distance, and give 0.24 eV to phonons, so the emission peaks at 1.88 eV. Of that relaxation, 0.11 eV is the correction for the cell's size, mostly for the ions' polarisation beyond it. The motion and its forces are only those within the cell. By the forces that set off that motion, the phonons' mean energy is 48 meV, and so the Huang–Rhys factor is 5.0. That makes the band 0.25 eV wide at half its height in the cold, and 0.30 eV at 300 K. The two states' parabolas cross 3.7 eV up, which is the classical barrier to capture without light. Any error in HSE06's gap passes into these energies.", "At a charge of −2 and −3 at least one starting structure didn't settle, or rearranged the whole cell, and is left out. Where Ti has a partly filled d or f shell, its levels are less sure, since r²SCAN misplaces such a shell.", "These further numbers aren't settled. Another state at a charge of −3 isn't counted, since the whole cell rearranged. If it is counted, then by r²SCAN+rVV10's own states, at +1, 0, −1, −2 and −3, (−1/−3) lies 0.72 eV below the conduction-band bottom."]}, "run_times": {"this_property": ["Our DFT code, r²SCAN single point, 2 runs (12 atoms): 7 s (36 k-points) and 13 s (150 k-points) on 4 vCPUs (AMD EPYC).", "Our DFT code, r²SCAN single point with band energies, 4 runs (12 atoms): from 8 s (64 k-points, bands at 4 k-points) to 15 s (36 k-points, bands at 44 k-points) on 4 vCPUs (AMD EPYC), summing to 43 s.", "Our DFT code, HSE06 single point with band energies (12 atoms, 32 k-points, bands at 2 k-points): 41 s on 16 vCPUs (AMD EPYC).", "Our DFT code, r²SCAN DFPT Γ-point phonons, permittivity and Born charges with their ground state (12 atoms, 36 k-points, further k-points of its own for the field's response): 16 s on 16 vCPUs (AMD EPYC).", "pydefect, finite-size charge corrections, 20 runs: 2 to 4 s each on 4 vCPUs, summing to 60 s.", "Its runs, timed or not, include those on the perfect crystal, and any on an element, but not those behind its hull of competing phases."]}}